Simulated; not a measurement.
{"formula": "Li8NbO6", "space_group": "P-1", "property": "band gap", "method": {"name": "HSE06, without phonons or spin–orbit coupling", "program": "dft", "known_error": "In our one test on a magnet of a 4d or 5d metal HSE06's gap was about 2 eV wider than the measured one, and in 44 magnetic insulators of 3d metals it missed by 0.7 eV on average."}, "notes": ["Whether the gap is direct is judged in the zone of the magnetic cell, which is twice as large as the crystal's primitive cell and folds its bands.", "An atomic sphere holds only a third to three quarters of a 4d or 5d ion's spin.", "The remaining notes are on the crystal's structure and ground state.", "r²SCAN can choose the wrong magnetic order, or give one to a crystal that really has none."], "values": {"band_gap_eV": 1.95, "gap_type": "indirect", "least_direct_gap_eV": 2.04, "sizes_of_the_largest_moments_within_atomic_spheres_μB": {"Nb": 0.47}}, "structure": {"cell": {"a": 5.331, "b": 5.453, "c": 5.923, "alpha": 91.2, "beta": 115.75, "gamma": 119.01}, "sites": [["Li", "2i", 0.1286, 0.2356, 0.6372], ["Li", "2i", 0.2632, 0.4962, 0.3672], ["Li", "2i", 0.2994, 0.6317, 0.9748], ["Li", "2i", 0.4115, 0.8973, 0.646], ["Nb", "1a", 0, 0, 0], ["O", "2i", 0.1297, 0.9055, 0.7539], ["O", "2i", 0.1565, 0.7626, 0.2436], ["O", "2i", 0.4812, 0.391, 0.2404]], "relaxed_in": "r²SCAN", "starting_structure": "a calculated one from the Open Quantum Materials Database"}, "ground_state": {"method": "r²SCAN", "program": "dft", "energy_above_hull_meV_per_atom": 57, "band_gap_eV": 0.69, "magnetic_order": "antiferromagnetic"}, "notes_on_the_results": {"notes": ["The remaining notes are on the crystal's structure and ground state.", "The crystal's relaxation began in space group R-3 with 15 atoms in the primitive cell, and didn't keep that symmetry."]}, "run_times": {"this_property": ["HSE06 single point with band energies (30 atoms, 36 k-points, bands at 7 k-points, spin-polarised): 65 s on 16 vCPUs (AMD EPYC)."]}}